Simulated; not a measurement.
{"formula": "Sc4PtSnO", "space_group": "Cmcm", "property": "plasma frequency and Fermi velocity", "method": {"name": "r²SCAN", "program": "The DFT code and BoltzTraP2 26.3.1", "known_error": "In our tests on 28 metals, its plasma frequencies missed the measured ones by 13% in the median and were mostly too high, most of all in the magnets Fe and FeSn, at 1.7 and 2.6 times the measured."}, "notes": ["BoltzTraP2 interpolated the bands from 6670 irreducible k-points. The sums over the Fermi surface are at 300 K, without spin–orbit coupling. The plasma frequency is Drude's, unscreened. All electrons are taken to have one mean free path λ, which isn't calculated. Correlations that make electrons heavier are left out."], "values": {"plasma_frequency_eV": 1.59, "rms_fermi_velocity_1e5_m_per_s": 2.0, "resistivity_times_mean_free_path_1e-16_ohm_m2": 44.0, "lowest_plasma_frequency_eV": 1.07, "highest_plasma_frequency_eV": 1.79, "resistivity_times_mean_free_path_along_best_axis_1e-16_ohm_m2": 34.9, "resistivity_times_mean_free_path_along_worst_axis_1e-16_ohm_m2": 71.2}, "structure": {"cell": {"a": 6.08, "b": 14.42, "c": 6.082}, "sites": [["Sc", "4c", 0, 0.0613, 0.25], ["Sc", "4c", 0, 0.4105, 0.25], ["Sc", "8d", 0.25, 0.25, 0], ["Pt", "4c", 0, 0.8792, 0.25], ["Sn", "4c", 0, 0.6086, 0.25], ["O", "4c", 0, 0.2565, 0.25]], "relaxed_in": "r²SCAN", "starting_structure": "a calculated one from the Alexandria database"}, "ground_state": {"method": "r²SCAN", "program": "dft", "energy_above_hull_meV_per_atom": 107, "magnetic_order": "none"}, "notes_on_the_results": {"notes": ["The plasma frequency is 1.79 eV along c, 1.79 along a and 1.07 along b, with a root mean square of 1.59. On their own k-mesh, these sums have 0.46 states per eV and atom at the Fermi level.", "The resistivity times λ is 34.9 × 10⁻¹⁶ Ω m² along c, 39.4 along a and 71.2 along b, with a harmonic mean of 44.0."]}, "run_times": {"this_property": ["r²SCAN single point with band energies, 16 runs (14 atoms, 200 k-points): from 13 s (bands at 62 k-points) to 86 s (bands at 1,334 k-points) on 16 vCPUs, summing to 13 min.", "BoltzTraP2, band interpolation and Boltzmann transport, 5 runs (14 atoms, 7 bands): from 3 s (62 irreducible k-points) to 27 s (2,360 irreducible k-points) on 4 vCPUs, summing to 42 s.", "BoltzTraP2, band interpolation and Boltzmann transport (14 atoms, 7 bands, 6,670 irreducible k-points): 2.5 min on 32 vCPUs (AMD EPYC).", "Together these used 4.7 vCPU-hours."]}}